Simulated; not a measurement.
{"formula": "Zr2VPt", "space_group": "P4/mmm", "property": "altermagnetism and spin splitting", "method": {"name": "r²SCAN", "program": "dft", "known_error": "Its classing of a given order agreed with a second analysis for all 137 antiferromagnets in our tests, so it is as sure as the calculated order and structure."}, "notes": ["The values leave out spin–orbit coupling.", "The remaining notes are on the crystal's structure and ground state.", "r²SCAN can give a metal moments that are too large, or that the real one lacks, and can choose the wrong order."], "caution": "The crystal's structure or ground state is in some doubt; see the notes after the results.", "values": {"is_altermagnet": false, "largest_spin_moment_within_a_sphere_μB": 1.88}, "structure": {"cell": {"a": 3.378, "c": 6.499}, "sites": [["Zr", "2g", 0, 0, 0.2493], ["V", "1c", 0.5, 0.5, 0], ["Pt", "1d", 0.5, 0.5, 0.5]], "relaxed_in": "r²SCAN", "starting_structure": "a calculated one from the Alexandria database"}, "ground_state": {"method": "r²SCAN", "program": "dft", "energy_above_hull_meV_per_atom": 72, "magnetic_order": "antiferromagnetic", "kind_of_order_is_decided_in_this_method": false}, "notes_on_the_results": {"notes": ["In the calculated order, spins are parallel out to 4.78 Å, and opposed in all of the V–V pairs at 6.50 Å and in none at 6.76 Å. The real crystal's pattern can be another.", "It isn't an altermagnet, since a translation takes one spin's atoms to the other's, which makes the two spins' bands the same at every k-point. None of the orders that were searched is one.", "The remaining notes are on the crystal's structure and ground state.", "The magnetic order is undecided, since the lowest states are too close to rank with confidence."]}}